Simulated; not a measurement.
{"series": "Ti(N(CH3)2)2Cl2* + AlH3* → Ti(N(CH3)2)2Cl* + AlH3Cl*, on the clean faces of conductors", "what_changes": "the face", "about": "These values are gathered from the members' own records, and the series may have further members that aren't given here. A pair of members is compared in the methods that have both. The methods disagree on it if two put it in opposite orders, each by more than any stated margin, and it's otherwise too close to tell if one is within that margin. Signs are counted likewise. A percentage is null where the mean size is within the margin. Agreement between methods doesn't show that they're right.", "quantities": [{"quantity": "the reaction's energy, in eV", "methods_and_checks": ["Plane-wave PAW DFT. rev-vdW-DF2 made the structures and vibrations, from starts that learned potentials proposed, and r²SCAN+rVV10, optB88-vdW and RPBE are single points on those structures. optB88-vdW is close kin to rev-vdW-DF2, so their agreement shows little, and RPBE has no dispersion, so it binds large fragments too weakly. A star marks what is adsorbed. Each fragment is alone in its cell on a clean face, where a film that grows is crowded and rough. Energies are electronic, with no zero-point energy unless they say so. Against 9 binding energies of H, O and small molecules on Ru, Rh and Ir, derived from measurements, the mean absolute error was 0.33 eV (29% of the mean size) in rev-vdW-DF2, 0.49 (43%) in r²SCAN+rVV10, 0.33 (29%) in optB88-vdW and 0.29 (25%) in RPBE. In rev-vdW-DF2, all of them were too strong. RPBE's error is mostly that of NH₃ and two alkanes, which it binds too weakly or not at all. In rev-vdW-DF2, 7 differences between them of over 0.2 eV (0.61 on average) were 25% off, and 100% had the right sign. So rev-vdW-DF2 missed our pass mark (0.2 eV and 25%, with differences under 50% off and 85% right in sign). Trends between faces are barely tested. No measured case had a halogen, a precursor or a large ligand, or was on Mo or a compound. In all 26 whole reactions that were checked against tabulated enthalpies (of metal halides, carbonyls and RuO₄), all four methods put the way from the gaseous precursor to the film too far uphill, by a mean 1.6 to 1.9 eV a molecule (47% to 57% of the mean size). Their spread doesn't show this error, and how it's shared among the steps is unknown."], "members": [{"member": "Al₃Ti(110)", "rev-vdW-DF2": 0.0, "r²SCAN+rVV10": -0.04, "optB88-vdW": 0.04, "RPBE": -0.24}, {"member": "γ-TiAl(110)", "note": "AlH3Cl* is 0.11 eV higher in rev-vdW-DF2 in the lowest pose found with no bond past the usual limit.", "rev-vdW-DF2": -0.34, "r²SCAN+rVV10": -0.4, "optB88-vdW": -0.35, "RPBE": -0.66}], "agreement": {"margin": 0.05, "all methods but RPBE": {"on_each_member's_sign": {"agree": 1, "disagree": 0, "too_close_to_tell": 1}, "on_each_pair's_order": {"agree": 1, "disagree": 0}}, "all methods": {"on_each_member's_sign": {"agree": 1, "disagree": 0, "too_close_to_tell": 1}, "on_each_pair's_order": {"agree": 1, "disagree": 0}}, "r²SCAN+rVV10 against rev-vdW-DF2": {"on_each_member's_sign": {"agree": 1, "disagree": 0, "too_close_to_tell": 1}, "on_each_pair's_order": {"agree": 1, "disagree": 0}, "mean_difference": -0.05, "mean_absolute_difference_as_percent_of_the_mean_size": 29.4, "mean_absolute_difference_in_changes_between_members_as_percent_of_their_mean_size": 5.9}, "optB88-vdW against rev-vdW-DF2": {"on_each_member's_sign": {"agree": 1, "disagree": 0, "too_close_to_tell": 1}, "on_each_pair's_order": {"agree": 1, "disagree": 0}, "mean_difference": 0.015, "mean_absolute_difference_as_percent_of_the_mean_size": 14.7, "mean_absolute_difference_in_changes_between_members_as_percent_of_their_mean_size": 14.7}, "RPBE against rev-vdW-DF2": {"on_each_member's_sign": {"agree": 1, "disagree": 0, "too_close_to_tell": 1}, "on_each_pair's_order": {"agree": 1, "disagree": 0}, "mean_difference": -0.28, "mean_absolute_difference_as_percent_of_the_mean_size": 164.7, "mean_absolute_difference_in_changes_between_members_as_percent_of_their_mean_size": 23.5}}}, {"quantity": "the barrier, as the rise from the reactants to the highest of them, the top and the products, in eV", "methods_and_checks": ["Plane-wave PAW DFT. rev-vdW-DF2 made the structures and vibrations, from starts that learned potentials proposed, and r²SCAN+rVV10, optB88-vdW and RPBE are single points on those structures. optB88-vdW is close kin to rev-vdW-DF2, so their agreement shows little, and RPBE has no dispersion, so it binds large fragments too weakly. A star marks what is adsorbed. Each fragment is alone in its cell on a clean face, where a film that grows is crowded and rough. Energies are electronic, with no zero-point energy unless they say so. Against 15 barriers of small molecules on Ru, Rh, Ir and NiAl, derived from measurements (three are those of functionals that match molecular beams, one of them RPBE), the mean absolute error was 0.41 eV (46% of the mean size) in rev-vdW-DF2, 0.50 (55%) in r²SCAN+rVV10, 0.35 (39%) in optB88-vdW and 0.16 (18%) in RPBE. On average rev-vdW-DF2 put the 7 from the gas 0.56 eV (77%) too low, the 5 splittings on the surface 0.29 eV (31%) too low and the 3 recombinations 0.28 eV (22%) too high. In rev-vdW-DF2, 29 differences between them of over 0.2 eV (0.87 on average) were 58% off, and 86% had the right sign. So rev-vdW-DF2 missed our pass mark (0.2 eV and 25%, with differences under 50% off and 85% right in sign). RPBE met it. Trends between faces are barely tested. No measured case had a halogen, a precursor or a large ligand, or was on Mo or a silicide. In all 26 whole reactions that were checked against tabulated enthalpies (of metal halides, carbonyls and RuO₄), all four methods put the way from the gaseous precursor to the film too far uphill, by a mean 1.6 to 1.9 eV a molecule (47% to 57% of the mean size). Their spread doesn't show this error, and how it's shared among the steps is unknown."], "members": [{"member": "Al₃Ti(110)", "rev-vdW-DF2": 0.71, "r²SCAN+rVV10": 0.72, "optB88-vdW": 0.76, "RPBE": 0.78}, {"member": "γ-TiAl(110)", "note": "Further bonds part past its top. AlH3Cl* is 0.11 eV higher in rev-vdW-DF2 in the lowest pose found with no bond past the usual limit.", "rev-vdW-DF2": 0.91, "r²SCAN+rVV10": 0.93, "optB88-vdW": 0.88, "RPBE": 0.95}], "agreement": {"margin": 0.05, "all methods but RPBE": {"on_each_member's_sign": {"agree": 2, "disagree": 0}, "on_each_pair's_order": {"agree": 1, "disagree": 0}}, "all methods": {"on_each_member's_sign": {"agree": 2, "disagree": 0}, "on_each_pair's_order": {"agree": 1, "disagree": 0}}, "r²SCAN+rVV10 against rev-vdW-DF2": {"on_each_member's_sign": {"agree": 2, "disagree": 0}, "on_each_pair's_order": {"agree": 1, "disagree": 0}, "mean_difference": 0.015, "mean_absolute_difference_as_percent_of_the_mean_size": 1.9, "mean_absolute_difference_in_changes_between_members_as_percent_of_their_mean_size": 5.0}, "optB88-vdW against rev-vdW-DF2": {"on_each_member's_sign": {"agree": 2, "disagree": 0}, "on_each_pair's_order": {"agree": 1, "disagree": 0}, "mean_difference": 0.01, "mean_absolute_difference_as_percent_of_the_mean_size": 4.9, "mean_absolute_difference_in_changes_between_members_as_percent_of_their_mean_size": 40.0}, "RPBE against rev-vdW-DF2": {"on_each_member's_sign": {"agree": 2, "disagree": 0}, "on_each_pair's_order": {"agree": 1, "disagree": 0}, "mean_difference": 0.055, "mean_absolute_difference_as_percent_of_the_mean_size": 6.8, "mean_absolute_difference_in_changes_between_members_as_percent_of_their_mean_size": 15.0}}}]}